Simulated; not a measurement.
{"formula": "Y3RhPt2Zn3", "space_group": "P-62m", "property": "orbital make-up of the electronic states", "method": {"name": "r²SCAN, with Löwdin's projections of the states", "program": "our DFT code", "known_error": "In our tests on 61 crystals, our DFT code and VASP agreed within 0.05 eV on a centre and 1 point on a share nine times in ten, but another choice of orbitals often changes a share by 10 to 60% of itself, and typically moves a centre by 0.1 eV, or by 0.3 for an early metal's d and 0.7 for a metal's p."}, "notes": ["Our DFT code projects the states on free atoms' orbitals, made orthogonal by Löwdin's method, and our own script averages over energy, so counts and shares are approximate.", "A shell's centre is the mean energy of the middle 80% of its filled states, over all its element's atoms, and its marks are the means around their 10% and 90% points. Its count includes its share of the bonds, so a formally empty shell has one too.", "In our tests against measurement (in arXiv:1505.05245 and arXiv:2007.11150), r²SCAN put the d states of Zn and Cd 1.6 to 3.2 eV too high.", "Energies are from the Fermi level, and states are counted down to −12 eV, or −17 for Y 4d and Zn 3d. A shell may have gaps between its marks, so its centre is a mean and needn't be a level. Weight in a distant band can pull a mark far out, and the centre too.", "Densities of states are of both spins, and are converged to about 5%, except beside narrow peaks and in dips. Those at the Fermi level are averaged over about 0.1 eV, so beside a steep edge they take in its tail.", "The rest of the states lies in shells that aren't named, such as most elements' outer s, or in no orbital, as between the atoms. Most metals' empty p shells aren't projected on, so their neighbours' counts and shares take in part of that weight.", "The d shell of Y is wide enough to take in part of the neighbours' states, so its weight in the filled states and at the Fermi level can be too high.", "These states are calculated without spin–orbit coupling, which would split Pt 5d."], "structure": {"cell": {"a": 7.186, "c": 3.882}, "sites": [["Y", "3f", 0.4022, 0, 0], ["Rh", "1a", 0, 0, 0], ["Pt", "2d", "1/3", "2/3", 0.5], ["Zn", "3g", 0.7568, 0, 0.5]], "relaxed_in": "r²SCAN", "starting_structure": "a calculated one from the Open Quantum Materials Database"}, "values": {"filled_shells": {"Y 4d": {"electrons_per_atom": 2.2, "centre_eV": -2.83, "lower_mark_eV": -5.6, "upper_mark_eV": -0.3}, "Rh 4d": {"electrons_per_atom": 8.7, "centre_eV": -2.37, "lower_mark_eV": -4.0, "upper_mark_eV": -1.3}, "Pt 5d": {"electrons_per_atom": 9.1, "centre_eV": -3.65, "lower_mark_eV": -4.6, "upper_mark_eV": -2.6}, "Zn 3d": {"electrons_per_atom": 10.0, "centre_eV": -7.31, "lower_mark_eV": -7.5, "upper_mark_eV": -7.1}}, "states_at_the_fermi_level_per_eV_per_atom": 0.58, "mean_states_per_eV_per_atom_in_ranges_from_the_fermi_level": {"−1.5 to 0 eV": 0.44, "−0.3 to 0 eV": 0.5, "0 to 0.3 eV": 0.74, "0 to 1.5 eV": 0.62}, "shares_at_the_fermi_level_percent": {"Y 4d": 51, "Rh 4d": 7, "Pt 5d": 5, "the rest": 37}, "states_at_the_fermi_level_per_eV_per_atom_of_its_element": {"Y 4d": 0.88, "Rh 4d": 0.36, "Pt 5d": 0.14, "Zn 3d": 0.007}}, "ground_state": {"method": "r²SCAN", "program": "our DFT code", "energy_above_hull_meV_per_atom": 9, "magnetic_order": "none"}, "notes_on_the_results": {"notes": ["Within 1.5 eV of the Fermi level the density of states, per eV and atom and averaged over about 0.1 eV, is highest (0.85) at +0.80 eV. It stays above half of that from −0.58 to +1.48 eV. Within 1.5 eV of the Fermi level it is lowest (0.28) at −0.80 eV."]}, "run_times": {"this_property": ["Our DFT code, r²SCAN single point with density of states (9 atoms, 324 k-points, 2,057-point k-mesh for the density of states): 21 s on 16 vCPUs (AMD EPYC)."]}}